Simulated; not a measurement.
{"formula": "SiO2", "space_group": "P3_221", "property": "Bader charges", "method": {"name": "r²SCAN, with Bader's analysis of the density", "program": "our DFT code", "known_error": "In our tests on over 100 crystals, our DFT code's and VASP's mean charges of an element differed by 0.01 e in the median, and by about 0.3 e at most, in perchlorates, where our DFT code's match a calculation with all the electrons."}, "notes": ["A Bader charge is not an oxidation state: in a salt it's usually smaller, and in an alloy it also counts how the atoms share the space.", "Our own script averages the atoms' charges, and gives any maximum of the density on a bond between two like atoms of a non-metal or metalloid to those atoms.", "The remaining notes are on the crystal's structure and ground state.", "The gap in r²SCAN is typically 20 to 30% too narrow, by our tests."], "values": {"mean_charges_e": {"Si": 3.37, "O": -1.68}, "mean_basin_volumes_Å3": {"Si": 2.7, "O": 17.6}}, "structure": {"cell": {"a": 4.922, "c": 5.417}, "sites": [["Si", "3a", 0.4692, 0, "2/3"], ["O", "6c", 0.1446, 0.7313, 0.5485]], "relaxed_in": "r²SCAN", "starting_structure": "a measured one from the Crystallography Open Database"}, "ground_state": {"method": "r²SCAN", "program": "our DFT code", "energy_above_hull_meV_per_atom": 0, "magnetic_order": "none"}, "run_times": {"this_property": ["Our DFT code, r²SCAN single point with Bader charges (9 atoms, 448 k-points): 18 s on 4 vCPUs (Intel Xeon)."]}}